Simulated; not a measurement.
{"formula": "FrCe(SO4)2", "space_group": "P-3", "property": "magnetic ordering temperature, exchange couplings and magnons", "method": {"name": "r²SCAN+U (U = 1 eV on Ce) fit to collinear orders' energies, with a classical Monte Carlo", "program": "The DFT code and UppASD 6.0.2", "known_error": "Our tests had too few crystals with such spins to give its error."}, "notes": ["These values belong to the calculated collinear order, which may well not be the real one, and another order would have others.", "The couplings are from the energies of collinear orders, with the relaxed crystal held. 6 runs were made, in cells of up to 24 atoms. The k-meshes have 24 to 36 points.", "The remaining notes are on the crystal's structure and ground state.", "Nearly all the compounds of Fr from which the hull is built are copies of like elements' compounds, so a missing competing phase is likelier than usual.", "In our tests on UO₂, CeO₂ and CeF₃, the gap in r²SCAN+U was about 1 to 3 eV too narrow (against the measured gaps in Chen and Kaltsoyannis, J. Phys. Chem. C 126, 11426, 2022; Lukens et al., Chemical Science, 2023; and Itoh et al., Journal of Luminescence, 2009).", "r²SCAN+U can choose the wrong magnetic order, or give one to a crystal that really has none."], "caution": "Some of these results are doubtful; see the notes after them.", "structure": {"cell": {"a": 5.449, "c": 9.037}, "sites": [["Fr", "1a", 0, 0, 0], ["Ce", "1b", 0, 0, 0.5], ["S", "2d", "1/3", "2/3", 0.2801], ["O", "2d", "1/3", "2/3", 0.1197], ["O", "6g", 0.1129, 0.3865, 0.3388]], "relaxed_in": "r²SCAN+U (U = 1 eV on Ce)", "starting_structure": "a guess, made by putting other elements into another crystal's structure, with its cell estimated from like compounds, by learned potentials and a fit to DFT's volumes"}, "values": {"curie_temperature_K": null}, "ground_state": {"method": "r²SCAN+U", "program": "dft", "energy_above_hull_meV_per_atom": 0, "magnetic_order": "ferromagnetic", "kind_of_order_is_decided_in_this_method": false}, "notes_on_the_results": {"notes": ["Because of the f moments of Ce, none of the figures below is given as a value.", "They are fitted to E = −Σ J e·e over pairs of unit vectors, so a positive J favours parallel spins. There are 2 couplings, out to 9.0 Å, which take in those of longer bonds. The fit misses the energies by 0.00 meV per spin, where those energies span 0.01 meV per spin. The spins are Ce 1.0 μB, by the orders' net moments. Spin–orbit coupling is left out, and the functional describes the f moments of Ce badly, so what follows may be far from the truth.", "No coupling reaches 0.01 meV, so its spins are as good as free, and there are no values.", "The remaining notes are on the crystal's structure and ground state.", "The magnetic order is undecided, since the lowest states are too close to rank with confidence."]}, "run_times": {"this_property": ["r²SCAN+U single point, 6 runs (24 atoms, spin-polarised): from 21 s to 62 s (both of those: 36 k-points) on 16 vCPUs (Intel Xeon), summing to 3.5 min."]}}